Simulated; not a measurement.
{"formula": "Ag2RuO2F4", "space_group": "C2/m", "property": "relaxed structure and formation energy", "method": {"name": "r²SCAN+rVV10", "program": "dft", "known_error": "On layered crystals in our tests, it missed measured formation enthalpies by 0.08 eV per atom and volumes by 1.9% on average; but in 131 F-rich crystals, r²SCAN+rVV10, mostly without a U, made every volume smaller than the measured one, by 6% on average. Its competing phases and elements may have used any of our builds. Put on one zero, their energies agreed within 0.13 meV per atom in nine of ten, but about one magnetic run in fifty ended in another state."}, "notes": ["The hull is built from a list of measured and predicted phases of these elements, in the same method. Most of those were relaxed by a learned potential and then loosely by DFT, which in a few left the potential's cell as it was.", "In our tests the cohesive energies of 22 transition metals missed by 0.4 eV per atom on average, and a compound carries its elements' errors in proportion.", "The formation energy is relative to fcc Ag, hcp Ru, O₂ molecules and F₂ molecules.", "Our list of phases has no other structure of this formula, so none was compared.", "r²SCAN+rVV10 puts Cu's and Ag's filled d levels too high, so such a compound's gap is typically 1 to 2 eV too narrow, and can close."], "structure": {"cell": {"a": 9.376, "b": 5.679, "c": 5.344, "beta": 120.64}, "sites": [["Ag", "4i", 0.2743, 0, 0.7592], ["Ru", "2a", 0, 0, 0], ["O", "4i", 0.1954, 0, 0.3129], ["F", "8j", 0.0737, 0.2443, 0.8294]], "relaxed_in": "r²SCAN+rVV10", "before_relaxation": {"source": "a calculated one from the Alexandria database", "space_group": "C2/m", "cell": {"a": 9.804, "b": 6.086, "c": 4.913, "beta": 112.44}, "sites": [["Ag", "4i", 0.2986, 0, 0.7769], ["Ru", "2a", 0, 0, 0], ["O", "4i", 0.163, 0, 0.319], ["F", "8j", 0.0851, 0.2424, 0.8372]]}}, "values": {"formation_energy_eV_per_atom": -1.282, "energy_above_hull_meV_per_atom": 48, "cohesive_energy_eV_per_atom": 3.76, "band_gap_eV": 0.9, "gap_is_direct": false, "least_direct_gap_eV": 1.01, "density_g_per_cm3": 5.76, "volume_Å3_per_atom": 13.6, "magnetic_order": "none", "dimensions_of_bonding": 3, "is_polar": false, "nearest_neighbours_Å": {"Ru–O": 1.74, "Ru–F": 1.97, "Ag–O": 2.11}, "neighbours": {"Ag": "3 O (1 at 2.11 and 2 at 2.90 Å) and 4 F (2 at 2.40 and 2 at 2.51 Å) [2 more F at 3.01 Å]", "Ru": "2 O at 1.74 Å (180° apart) and 4 F at 1.97 Å [RuO₂F₄ octahedron, uneven bonds]", "O": "1 Ru at 1.74 Å and 3 Ag (1 at 2.11 and 2 at 2.90 Å)", "F": "1 Ru at 1.97 Å and 2 Ag at 2.40 and 2.51 Å"}, "shortest_distances_of_other_pairs_Å": {"Ag–Ru": 3.38, "Ag–Ag": 3.67}, "lowest_mixture_of_other_formulas": [{"formula": "Ag3F4", "space_group": "I-42d", "share_of_atoms": 0.444, "formation_energy_eV_per_atom": -1.259, "structure_is_by_analogy": true}, {"formula": "Ru2O5", "space_group": "C2/c", "share_of_atoms": 0.278, "formation_energy_eV_per_atom": -1.075, "structure_is_from": "Alexandria"}, {"formula": "AgRuF6", "space_group": "R-3", "share_of_atoms": 0.254, "formation_energy_eV_per_atom": -1.853, "structure_is_from": "Alexandria"}, {"formula": "O2", "space_group": "C2/m", "share_of_atoms": 0.024, "formation_energy_eV_per_atom": -0.068, "structure_is_from": "the Materials Project"}], "energy_above_that_mixture_meV_per_atom": 48}, "notes_on_the_results": {"notes": ["DFT reaches this structure both by itself and after a learned potential has taken the relaxation's first steps. No distortion of lower symmetry was looked for, except any that an order of spins or orbitals brings, so the crystal may be unstable against one.", "Through its 3 O and 4 F, Ag shares edges with 4 Ag and 3 Ru, and corners with 2 Ag and 1 Ru. Through its 2 O and 4 F, Ru shares edges with 6 Ag, and corners with 2 Ag.", "No lower state came from starting with parallel or opposed spins.", "The band gap is indirect, from a point near k = (0.34, 0.41, −0.27) to Γ. The least direct gap lies at a point near k = (0.13, 0.36, −0.23). Here k is in the reciprocal axes of the conventional cell."]}, "run_times": {"relaxation_and_ground_state": ["The learned potential PET-MAD, first guess at the structure, which DFT may not use (9 atoms): 14 s on 4 vCPUs (AMD EPYC).", "r²SCAN+rVV10 single point, 4 runs (9 atoms): from 6 s (105 k-points, light settings) to 18 s (75 k-points, spin-polarised) on 4 vCPUs (AMD EPYC), summing to 57 s.", "r²SCAN+rVV10 single point, 2 runs (9 atoms, 384 k-points): 6 to 12 s each on 16 vCPUs (AMD EPYC).", "r²SCAN+rVV10 relaxation, 3 runs (9 atoms): from 7 s (150 k-points, 2 steps) to 13 s (150 k-points, 11 steps) on 16 vCPUs (AMD EPYC), summing to 30 s.", "r²SCAN+rVV10 relaxation, 2 runs (9 atoms, 75 k-points, 7 steps): 16 to 20 s each on 4 vCPUs (AMD EPYC).", "r²SCAN+rVV10 single point with band energies (9 atoms, 180 k-points, bands at 283 k-points): 12 s on 16 vCPUs (AMD EPYC).", "r²SCAN+rVV10 single point with band energies, 2 runs (9 atoms, 180 k-points): 13 s (bands at 39 k-points) and 14 s (bands at 34 k-points) on 4 vCPUs (AMD EPYC).", "Together these used 25 vCPU-minutes."]}}